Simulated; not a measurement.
{"formula": "Ca2RhPd", "space_group": "P4/mmm", "property": "Bader charges", "method": {"name": "r²SCAN, with Bader's analysis of the density", "program": "our DFT code", "known_error": "In our tests on over 100 crystals, our DFT code's and VASP's mean charges of an element differed by 0.01 e in the median, and by about 0.3 e at most, in perchlorates, where our DFT code's match a calculation with all the electrons."}, "notes": ["A Bader charge is not an oxidation state: in a salt it's usually smaller, and in an alloy it also counts how the atoms share the space.", "Our own script averages the atoms' charges, and gives any maximum of the density on a bond between two like atoms of a non-metal or metalloid to those atoms.", "Electrons between the atoms, as in an electride, count as an atom's unless the density has a maximum there."], "values": {"mean_charges_e": {"Ca": 1.29, "Rh": -1.37, "Pd": -1.22}, "mean_basin_volumes_Å3": {"Ca": 12.9, "Rh": 28.3, "Pd": 27.4}}, "structure": {"cell": {"a": 4.845, "c": 3.474}, "sites": [["Ca", "2e", 0, 0.5, 0.5], ["Rh", "1a", 0, 0, 0], ["Pd", "1c", 0.5, 0.5, 0]], "relaxed_in": "r²SCAN", "starting_structure": "a calculated one from the Alexandria database"}, "ground_state": {"method": "r²SCAN", "program": "our DFT code", "energy_above_hull_meV_per_atom": 83, "magnetic_order": "none"}, "run_times": {"this_property": ["Our DFT code, r²SCAN single point with Bader charges (4 atoms, 2,560 k-points): 16 s on 4 vCPUs (Intel Xeon)."]}}